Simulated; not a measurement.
{"formula": "TiS2", "space_group": "P-3m1", "property": "point defect", "of": {"defect": "Cl on S's site"}, "method": {"name": "r²SCAN+rVV10 supercell at one k-point, searched from several starting structures in PBEsol, corrected for its size, and set against HSE06's band edges", "program": "VASP 6.6.1, with our DFT code for the band edges and the permittivity, and pydefect 0.10.1 for the correction", "known_error": "Twenty donors' levels were 0.15 eV from measured ones on average, but the seven deeper than 0.1 eV were 0.4 off and the worst 1.4; formation energies were 0.5 eV off for Schottky and Frenkel pairs, nearly all in halides, and a like calculation of neutral oxygen vacancies was 0.8 eV off."}, "notes": ["Charges from +1 to −1 were calculated, in a supercell of 54 atoms whose images lie 10.2 Å apart. There, at one mean-value k-point, away from Γ, VASP relaxed seven defect structures with PBEsol, and then, with r²SCAN+rVV10, the best at each charge that the defect held. A relaxation stops, often at its first step in the second functional, once it is predicted to gain under 4 meV more in the first or 8 meV in the second, and that gain is counted. One that runs out of steps may have up to 50 meV left. The size correction (after Kumagai and Oba) uses a static permittivity of 9 to 163 by axis.", "Only the nearest neighbours are listed, so longer bonds may be left out."], "caution": "Some of these results are doubtful; see the notes after them.", "structure": {"cell": {"a": 3.411, "c": 5.74}, "sites": [["Ti", "1a", 0, 0, 0], ["S", "2d", "1/3", "2/3", 0.2448]], "relaxed_in": "r²SCAN+rVV10", "starting_structure": "a measured one from the Crystallography Open Database"}, "values": {"host_band_gap_eV": 0.62, "stable_charges": [1, 0], "transition_levels": [{"charges": "+1/0", "above_valence_band_eV": 0.62, "below_conduction_band_eV": 0.0, "kind": "shallow donor"}], "formation_energy_with_fermi_level_at_valence_band_top_eV": {"+1": -0.37, "0": 0.25}, "formation_energy_with_fermi_level_in_mid_gap_eV": -0.06, "growth_for_these_energies": {"favours_the_defect": "most", "chemical_potentials_from_elements_at_0_K_eV": {"Cl": -1.64, "S": -0.72}, "in_equilibrium_with": ["solid Ti₁₃S₂₄ from the Materials Project", "solid Ti₃SCl₇ from Alexandria"]}}, "ground_state": {"method": "r²SCAN+rVV10", "program": "our DFT code", "energy_above_hull_meV_per_atom": 0, "magnetic_order": "none"}, "notes_on_the_results": {"notes": ["Aligned by the mean electrostatic potential, HSE06's valence-band top lies 0.19 eV below r²SCAN+rVV10's, and its conduction-band bottom 0.31 eV above r²SCAN+rVV10's, whose gap is 0.12 eV with the supercell's settings. Unless it is said below, a deep level stays put while those edges move, so its depth changes by that edge's shift.", "The level (+1/0) is shallow: no deeper state of its electron was found by a search that began in PBEsol, and a hydrogen-like model with a calculated band mass of 0.6 free-electron masses binds it by under 0.01 eV.", "At a charge of +1, it has 3 Ti at 2.56 Å, where S had 3 Ti at 2.42 Å.", "At a charge of −1 the extra electrons spread widely from each of the search's usual starting structures that settled in PBEsol, whose conduction band lies too low. So three distorted starting structures were relaxed again at a k-point where that band lies 0.30 eV higher. None gave a settled structure with those electrons localised in the gap. A DX centre isn't ruled out.", "Cl₂ is taken as no richer than at 1000 K and 1 bar, and all else is at 0 K. With the Fermi level less than 0.37 eV above the valence-band top its energy is below zero, so it would form until it had pushed the Fermi level back.", "The remaining notes are on the crystal's structure and ground state.", "In r²SCAN+rVV10, a gap as narrow as this crystal's is often half the real one, or less."]}, "run_times": {"this_property": ["Our DFT code, r²SCAN single point, 2 runs (3 atoms): 4 s (196 k-points) and 5 s (847 k-points) on 4 vCPUs (AMD EPYC).", "Our DFT code, r²SCAN single point with band energies, 4 runs (3 atoms): from 4 s (450 k-points, bands at 6 k-points) to 6 s (450 k-points, bands at 232 k-points) on 4 vCPUs (AMD EPYC), summing to 20 s.", "Our DFT code, HSE06 single point with band energies (3 atoms, 288 k-points, bands at 3 k-points): 19 s on 16 vCPUs (AMD EPYC).", "Our DFT code, HSE06 single point (3 atoms, 288 k-points): 8 s on 16 vCPUs (AMD EPYC).", "Our DFT code, r²SCAN DFPT Γ-point phonons, permittivity and Born charges with their ground state (3 atoms, 847 k-points, 1,372-point k-mesh for the density and further k-points of its own for the field's response): 27 s on 16 vCPUs (AMD EPYC).", "pydefect, finite-size charge corrections, 7 runs: 3 s each on 4 vCPUs (AMD EPYC), summing to 21 s.", "Its runs, timed or not, include those on the perfect crystal, and any on an element, but not those behind its hull of competing phases."]}}